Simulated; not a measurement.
{"formula": "La2MgTiO6", "space_group": "P2_1/c", "property": "band gap under pressure", "method": {"name": "r²SCAN, from cells of slightly less and more volume with the shape and atoms relaxed, at 0 K", "program": "dft", "known_error": "In our tests of r²SCAN on nine mostly stiff crystals without moments, the gap's dE/d ln V was on average 1.0 eV from the measured one and its dE/dP 7 meV per GPa, though a soft crystal's error per GPa can be many times that."}, "notes": ["The remaining notes are on the crystal's structure and ground state.", "In a wide-gap oxide of Ti, V, Nb, Ta, Mo or W, the gap in r²SCAN is typically 0 to 15% below the measured edge of absorption, by our tests."], "values": {"gap_slope_with_pressure_meV_per_GPa": 7.1, "gap_slope_with_log_volume_eV": -1.12, "least_direct_gap_slope_with_log_volume_eV": -1.12, "hydrostatic_bulk_modulus_GPa": 157}, "structure": {"cell": {"a": 5.559, "b": 5.587, "c": 9.624, "beta": 125.19}, "sites": [["La", "4e", 0.2562, 0.032, 0.7495], ["Mg", "2a", 0, 0, 0], ["Ti", "2d", 0.5, 0, 0.5], ["O", "4e", 0.1795, 0.0172, 0.257], ["O", "4e", 0.2635, 0.7087, 0.0404], ["O", "4e", 0.3341, 0.2212, 0.0421]], "relaxed_in": "r²SCAN", "starting_structure": "a measured one from the Crystallography Open Database"}, "ground_state": {"method": "r²SCAN", "program": "dft", "energy_above_hull_meV_per_atom": 0, "band_gap_eV": 3.68, "magnetic_order": "none"}, "notes_on_the_results": {"notes": ["With 2% less and more volume (steps of 0.02 in ln V), and the shape and atoms relaxed, the pressure changes by +3.28 and −2.99 GPa, which is a bulk modulus of 157 GPa. Each 1% of volume changes a by 0.24%, b by 0.43% and c by 0.30%, and the angles too.", "The r²SCAN gap changes by +22 meV when squeezed and by −23 meV when stretched, so dE/d ln V is −1.12 eV and dE/dP is 7.1 meV per GPa.", "The gap stays direct, so the least direct gap has nearly the same slope."]}, "run_times": {"this_property": ["r²SCAN relaxation in a fixed cell, 7 runs (20 atoms, 150 k-points): from 11 s (2 steps) to 27 s (4 steps) on 16 vCPUs (AMD EPYC), summing to 2.3 min.", "r²SCAN single point with band energies, 3 runs (20 atoms, 36 k-points): from 8 s (bands at 46 k-points) to 9 s (bands at 58 k-points) on 16 vCPUs (AMD EPYC), summing to 25 s.", "Together these used 43 vCPU-minutes."]}}